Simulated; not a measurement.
{"formula": "BN", "space_group": "Fmm2", "property": "a calculation that gave no result", "of": {"calculation": "a switching path"}, "method": {"name": "a switching path, for the crystal as relaxed in r²SCAN+rVV10", "program": "The DFT code for the ground state"}, "notes": ["The remaining notes are on the crystal's structure and ground state.", "The gap in r²SCAN+rVV10 is typically 20 to 30% too narrow, by our tests."], "structure": {"cell": {"a": 2.502, "b": 6.586, "c": 4.327}, "sites": [["B", "4a", 0, 0, 0], ["N", "4a", 0, 0, 0.3335]], "relaxed_in": "r²SCAN+rVV10", "starting_structure": "a calculated one from the Materials Project"}, "ground_state": {"method": "r²SCAN+rVV10", "program": "dft", "energy_above_hull_meV_per_atom": 0, "magnetic_order": "none"}, "notes_on_the_results": {"notes": ["The reference, a non-polar structure from which the polarisation would be measured, couldn't be relaxed, or changed too far as it relaxed."]}, "run_times": {"this_calculation": ["r²SCAN+rVV10 relaxation, 3 runs (2 atoms): from 6 s (375 k-points, 3 steps) to 26 s (480 k-points, 22 steps) on 4 vCPUs (AMD EPYC), summing to 41 s."]}}